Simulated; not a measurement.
{"formula": "VPt3", "space_group": "Pm-3m", "property": "optical response and colour of a metal", "method": {"name": "r²SCAN", "program": "dft", "known_error": "In our tests on 21 metals, its reflectance near 633 nm missed the measured one by 4 percentage points in the median, but by 19 to 28 in copper, TiN and AuAl₂, and in an earlier test by 38 in VN."}, "notes": ["The spectrum is that of independent particles, without local fields or spin–orbit coupling. The free electrons' damping isn't calculated, but taken as 0.1 eV. The transitions between bands are smeared by 0.1 eV, and their lifetimes, which would smooth peaks and dips, are left out.", "A reflectance is a flat surface's at normal incidence, and the colour is that of its mirror reflection in daylight. They and ε are means over polarisations. The film is free-standing and has that mean ε, and the sunlight is AM1.5G. The sphere is far smaller than the wavelength, and a value for a range is a mean over photon energy.", "These are the figures of the magnetic order that is given, and can change much with that order. The plasma energy and colour can be far off if the moments are false.", "The lowest plasmon is taken as the first energy at which ε₁ rises through zero with an ε₂ under 2, or under 5 if that zero is sharp. The strongest peak of energy loss can lie far higher. Over 8 eV ε₁ often grazes zero, so the plasmon can be many eV wide, and another zero could have counted. Its energy hasn't been tested against measurement.", "The remaining notes are on the crystal's structure and ground state.", "r²SCAN can give a metal moments that are too large, or that the real one lacks, and can choose the wrong order."], "structure": {"cell": {"a": 3.899}, "sites": [["V", "1a", 0, 0, 0], ["Pt", "3c", 0, 0.5, 0.5]], "relaxed_in": "r²SCAN", "starting_structure": "a measured one from the Crystallography Open Database"}, "values": {"unscreened_plasma_energy_of_free_electrons_eV": 4.68, "lowest_plasmon_eV": 22.03, "interband_onset_eV": null, "reflectance_percent": {"450 nm": 69, "550 nm": 61, "633 nm": 59, "650 nm": 59}, "permittivity_at_633_nm": {"ε1": 7.3, "ε2": 35}, "interband_ε2": {"0.5 eV": 54, "0.75 eV": 54, "1 eV": 36, "1.25 eV": 32, "1.5 eV": 39, "2 eV": 34, "3 eV": 22, "5 eV": 6.7}, "colour_CIELAB": {"L*": 83, "a*": -2, "b*": -6, "C*": 6}, "sunlight_absorbed_by_an_opaque_piece_percent": 36, "daylight_through_a_10_nm_film_percent": 10, "absorption_of_a_small_sphere_in_water_um2_per_um3": {"400 to 700 nm": 7.6, "700 to 1350 nm": 3.5}, "mean_interband_ε2_from_800_to_2500_nm": 42}, "ground_state": {"method": "r²SCAN", "program": "dft", "energy_above_hull_meV_per_atom": 0, "magnetic_order": "ferromagnetic"}, "notes_on_the_results": {"notes": ["The DFT code found the electrons' ground state again for the spectrum, with its own PAW datasets, at the structure that an earlier build had relaxed. The spectrum's ε₁ includes, at each photon energy, the part from the empty bands above those that are summed, and from the atoms' cores where their datasets allow that.", "The mean ε₁ first rises through zero at 1.06 eV, but with an ε₂ of 35 that is too damped to count as a plasmon. The lowest zero that is sharp, or has little loss, is the plasmon at 22.03 eV.", "Up to 8 eV, the mean ε₂ of the transitions between bands has a local peak of 47 at 2.4 eV. It is already over 1 at 0.3 eV, the lowest energy that is looked at, so no onset is given. A clear window, in which it stays under 1 just above the plasmon, is looked for only where the plasmon lies under 5 eV.", "The absorption of a small sphere of it in water has no strong, clear peak between 0.5 and 5 eV, but rises to 74 μm² per μm³ by 5 eV. The sphere's plasmon needs ε₁ near −3.5 and a small ε₂."]}, "run_times": {"this_property": ["r²SCAN single point with independent-particle optics (4 atoms, 3,456 k-points, 41 empty bands, k·p interpolation between the k-points, spin-polarised): 56 s on 16 vCPUs (Intel Xeon)."]}}